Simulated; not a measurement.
{"formula": "C12H8O3S", "space_group": "P-1", "property": "spin–orbit splittings at the band edges", "method": {"name": "r²SCAN with spin–orbit coupling", "program": "dft", "known_error": "In our tests on 11 semiconductors with no atom heavier than tellurium, r²SCAN's split-off energies were typically 5% under the measured ones (in Carrier and Wei, arXiv:cond-mat/0403409), while its gaps are usually too narrow, and its spin splittings have had only one test against measurement (Sakano et al., arXiv:1205.3005)."}, "notes": ["The bands, and so the gap, were made self-consistent with spin–orbit coupling, with no atom moved.", "The crystal has an inversion, which with time reversal keeps every level twofold, so no band's spins are split.", "Coordinates of k are in the reciprocal axes of the conventional cell.", "The remaining notes are on the crystal's structure and ground state.", "In a crystal of molecules, the gap in r²SCAN+rVV10 was typically 35 to 45% narrower than by G₀W₀ in our tests."], "values": {"r²SCAN_gap_without_the_coupling_eV": 3.34, "r²SCAN_gap_with_the_coupling_eV": 3.34, "valence_top_at": "near k = (0.33, 0.42, −0.25)", "conduction_bottom_at": "zone-boundary point k = (0.5, −0.5, 0)", "valence_spin_splitting_meV": 0, "valence_spin_splitting_coefficient_α_eV_Å": 0, "conduction_spin_splitting_meV": 0, "conduction_spin_splitting_coefficient_α_eV_Å": 0}, "structure": {"cell": {"a": 7.065, "b": 7.848, "c": 8.849, "alpha": 102.29, "beta": 97.36, "gamma": 94.03}, "sites": [["C", "2i", 0.1357, 0.3817, 0.2417], ["C", "2i", 0.1434, 0.2332, 0.305], ["C", "2i", 0.1758, 0.3731, 0.0917], ["C", "2i", 0.1912, 0.0779, 0.2187], ["C", "2i", 0.2241, 0.2164, 0.0034], ["C", "2i", 0.2331, 0.0692, 0.0677], ["C", "2i", 0.299, 0.9931, 0.7459], ["C", "2i", 0.3055, 0.8735, 0.8417], ["C", "2i", 0.3176, 0.9377, 0.5881], ["C", "2i", 0.3359, 0.7005, 0.7812], ["C", "2i", 0.3444, 0.7652, 0.5272], ["C", "2i", 0.3543, 0.647, 0.6252], ["H", "2i", 0.0938, 0.5021, 0.3077], ["H", "2i", 0.1083, 0.2389, 0.4218], ["H", "2i", 0.1714, 0.4878, 0.0418], ["H", "2i", 0.1936, 0.9592, 0.2627], ["H", "2i", 0.3124, 0.0327, 0.5155], ["H", "2i", 0.3448, 0.6104, 0.8584], ["H", "2i", 0.3604, 0.7234, 0.4049], ["H", "2i", 0.3755, 0.5112, 0.58], ["O", "2i", 0.1114, 0.2642, 0.7231], ["O", "2i", 0.2812, 0.9108, 0.9949], ["O", "2i", 0.4558, 0.3171, 0.8233], ["S", "2i", 0.2746, 0.2145, 0.815]], "relaxed_in": "r²SCAN+rVV10", "starting_structure": "a measured one from the Crystallography Open Database"}, "ground_state": {"method": "r²SCAN+rVV10", "program": "dft", "energy_above_hull_meV_per_atom": 269, "magnetic_order": "none"}, "notes_on_the_results": {"notes": ["Without the coupling, neither edge is a threefold level that lies clear of the other bands, so no split-off energy is given."]}, "run_times": {"this_property": ["r²SCAN single point, 2 runs (48 atoms): 7 s (24 k-points) and 16 s (96 k-points) on 16 vCPUs (AMD EPYC).", "r²SCAN single point with band energies, 3 runs (48 atoms, 24 k-points): from 12 s (bands at 38 k-points) to 18 s (bands at 108 k-points) on 16 vCPUs (AMD EPYC), summing to 45 s.", "r²SCAN+SOC single point with band energies (48 atoms, 24 k-points, with a search for the band edges over many further k-points): 20 s on 16 vCPUs (AMD EPYC).", "Together these used 23 vCPU-minutes."]}}